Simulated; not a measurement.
{"property": "capture of carriers at a defect's level", "host": "monoclinic HfO₂", "formula": "HfO2", "space_group": "P2_1/c", "defect": "Ca on a site of Hf next to Sc on a site of Hf", "symbol": "Ca_Hf–Sc_Hf", "level": "(-1/-2)", "series": ["Capture at the levels of Ca_Hf–Sc_Hf in monoclinic HfO₂", "Capture at the (-1/-2) level of Ca_Hf in monoclinic HfO₂, alone and with a neighbouring defect", "Capture at the (-1/-2) level of Sc_Hf in monoclinic HfO₂, alone and with a neighbouring defect"], "method": "Every value is calculated by DFT, and not measured, in our plane-wave PAW DFT code. Each is under its method's name: the screened hybrid HSE06; DD-r²SCAN, which is r²SCAN with a share of 1/ε∞ = 0.22 of unscreened exact exchange; the middle-range hybrid HISS; or plain r²SCAN, whose gap is too narrow. The cell has 144 sites, on r²SCAN's lattice, with one mean-value k-point and smooth cutoffs centred on 510 eV (HSE06 and HISS) and 540 eV (DD-r²SCAN and r²SCAN). Each charge's start came from a search of many sites, shapes and spins in r²SCAN and HSE06, on an earlier build. HSE06 relaxed those starts. To find two states that a downhill path joins, one charge's structure is then given the other charge and relaxed. Each method relaxed both states at those spins, and followed each along the line through the minima, with closed shells kept unpolarised. Lower electronic states were searched for at both minima's structures, and not at the other points. The points take a looser SCF tolerance than the default, which moved a test's energy by under 0.2 meV. Where the carrier leaves its orbital on the defect, the difference of the two curves is extended as a straight line. Levels have Kumagai and Oba's correction (Phys. Rev. B 89, 195205), and count from that method's own band edges. The ions beyond the cell are added, as a second vibration that a point charge displaces, to the relaxation energies, Huang–Rhys factors, light, barriers and cross-sections. Cross-sections follow Alkauskas, Yan and Van de Walle (Phys. Rev. B 90, 075202), on each method's anharmonic curves. All take HSE06's electron–phonon coupling with the bands within 26 meV of the edge, uncorrected for the cell's charge, and a point charge's Sommerfeld factor at HSE06's harmonic mean mass. That analysis is by our own code. There is no spin–orbit coupling, dispersion term, vibrational entropy or narrowing of the gap by vibrations.", "lab_check": {"result": "This kind missed most of the marks that were set before it was compared with measurements. Only its levels passed. The figures are HSE06's, mostly for Si, Ge and GaN, and no gate oxide or silicon nitride was checked.", "levels": "Passed in HSE06 and DD-r²SCAN, and missed in the other two. 55 of 57 were found, and missed by 0.13 eV on average (10% of the gap), and by up to 0.67. DD-r²SCAN's missed by 0.13, HISS's by 0.18 and r²SCAN's by 0.28. Differences within a host missed by 0.14 eV, which is 90% of their mean size, though those over 0.2 eV had the right sign in 93% of pairs. The only three in oxides (Ga₂O₃ and ZnO) were all about 0.4 eV too shallow (34 to 71% of their depth). HSE06's gaps of GaN and AlN are 8% too narrow, and the other hybrids' 5 to 16% too wide. Oxides' gaps may be further off.", "relaxation_energies": "Missed. 20 were too large by 0.17 eV on average (53% of the measured mean), as an offset and not a factor, and the other hybrids' were larger still. In GaN about 0.07 eV of that comes from how the measured ones are defined. Changes within a host were good to 28%, and those over 0.1 eV had the right sign in 96% of pairs. Ten phonon energies were 37% too low, largely as they leave out the ions beyond the cell.", "light": "Missed. All 16 energies were too low, by 0.45 eV on average (17%; DD-r²SCAN's missed by 12% and HISS's by 11%) and by up to 1.3 in ZnO, though changes over 0.2 eV within a host all had the right sign. Ten widths in GaN were within 11% on average, but their order was unreliable.", "cross_sections": "Missed badly. 30 of 44 got a value. The 16 that release under three times their relaxation energy were off by a median factor of 10, and by up to 10⁵. The other 14 were off by a median factor of about 6,000, and by up to 10¹⁰ or more, nearly all too low, as were all 7 at attractive centres.", "barriers": "Missed. The cross-sections' own had a value for only 11, which missed by 0.02 eV on average, or as much as their size. Of the 16 classical barriers on the curves, 8 were under 0.1 eV, and the rest were 0.12 to 2.3 eV. So a high barrier or a small cross-section here doesn't show that the real capture is slow."}, "known_error": "A random sample, of 69 levels of 25 defects, was repeated in HSE06 in a cell about twice as large, at one k-point. In gaps over 2 eV the levels moved by 0.3% of the gap on average, the relaxation energies by 1.5% of their mean and the barriers by 5% of theirs. In narrower gaps those were 1.3%, 7% and 27%, the last mostly in a few cases. Cross-sections typically moved under twofold, but at worst by over 10⁵ (in Ge). By the later, fuller set of those repeats, about one in nine distances between the minima, and one in seven Huang–Rhys factors, moved by 10% or more. Searching 26 crossings in all coordinates changed their barriers by about 20% of their mean, and lowered 5 by over 0.1 eV. In a small cell, VASP's HSE06 repeated 172 sums of the two relaxation energies to 0.3% of their mean in the wider gaps, and to 0.5% in the narrower. In one more it ended in another electronic state, and was 55% higher. A barrier that rests on an extended curve is rough. Searching 61 defects again, with three times the random moves, found a lower state at 7 of their 183 stable charges (4%).", "definitions": "Q is the mass-weighted distance along the straight line from the higher charge's minimum (x = 0) to the lower's (x = 1). A charge's relaxation energy is its energy at the other's structure above its own minimum. Its phonon energy is from the cell's curvature along Q about that minimum, and its Huang–Rhys factor counts the phonons in its relaxation. A barrier on the curves is the least classical energy at which the two states meet, with the carrier at its band's edge. Tunnelling or a crossing off the line can make a real activation energy far lower, and a repulsive centre's field adds to it. Marcus's is (released − λ)²/4λ, for the mean relaxation energy λ, where the two are within twofold. A capture is inverted if it releases more than the final charge's relaxation energy. Light's energies are vertical ones, between the level and that band's edge. They're given where they lie in the gap and both charges keep the carrier on the defect, and don't show that it glows. A width is at half height, for a Gaussian. It takes one vibration along the line for all those in the cell, and so is narrower than they would give wherever soft and stiff ones both take part. A cross-section is for direct capture by many phonons alone, into one final structure, and is the coefficient over √(3kT/m), with the density-of-states mass. It leaves out capture through excited or hydrogen-like states, other vibrations, Auger capture and light, so a real one can be far larger. The carrier is taken to be in its band, though many oxides trap holes by themselves. A host's atom between the sites, with an empty site beside it, has sometimes just swung aside by about 1 Å, with its bonds whole. A small v is a vacancy.", "notes_with_values_in_HSE06_unless_they_name_another_method": ["In this host HSE06 traps a hole with no defect, about 0.11 eV from its band's edge. So a defect binds one only by as much as its level is deeper than that.", "Some of these results are doubtful; see the notes after them."], "band_gap_eV": {"HSE06": 5.72, "DD-r²SCAN": 6.58, "HISS": 6.58, "r²SCAN": 4.59}, "level_above_valence_band_eV": {"HSE06": 1.89, "DD-r²SCAN": 2.13, "HISS": 2.41, "r²SCAN": 0.93}, "distance_between_the_minima_u½Å": {"HSE06": 7.11, "DD-r²SCAN": 7.05, "HISS": 6.97, "r²SCAN": 7.12}, "longest_move_of_an_atom_Å": {"HSE06": 1.53, "DD-r²SCAN": 1.52, "HISS": 1.51, "r²SCAN": 1.52}, "part_of_each_relaxation_energy_from_ions_beyond_the_cell_eV": 0.28, "states": [{"charge": -1, "net_spin_μB": 0, "structure_in_HSE06": "One O lies between the sites, with 1 O at 1.45 Å, 1 Sc at 2.13 Å, 1 Hf at 2.33 Å and 1 Ca at 2.48 Å. One Ca lies on a 7-fold site of Hf, with 7 O at 2.20 to 2.48 Å. One Sc lies on a 7-fold site of Hf, with 7 O at 2.07 to 2.24 Å. A 3-fold site of O is empty, 1.50 Å from the O, 2.01 Å from the Ca and 2.24 Å from the Sc.", "relaxation_is_a_rough_one_from_an_extended_curve_in": "HSE06", "relaxation_energy_eV": {"HSE06": 2.63, "DD-r²SCAN": 2.74, "HISS": 3.34, "r²SCAN": 1.45}, "phonon_energy_meV": {"HSE06": 63, "DD-r²SCAN": 63, "HISS": 68, "r²SCAN": 57}, "Huang_Rhys_factor": {"HSE06": 41.0, "DD-r²SCAN": 43.0, "HISS": 49.0, "r²SCAN": 24.0}}, {"charge": -2, "net_spin_μB": 1, "structure_in_HSE06": "One Ca lies on a 7-fold site of Hf, with 7 O at 2.19 to 2.41 Å. One Sc lies on a 7-fold site of Hf, with 7 O at 2.02 to 2.48 Å. Those two atoms are 3.96 Å apart.", "relaxation_is_a_rough_one_from_an_extended_curve_in": "HSE06 and r²SCAN", "relaxation_energy_eV": {"HSE06": 4.65, "DD-r²SCAN": 4.52, "HISS": 4.6, "r²SCAN": 4.29}, "phonon_energy_meV": {"HSE06": 53, "DD-r²SCAN": 52, "HISS": 52, "r²SCAN": 52}, "Huang_Rhys_factor": {"HSE06": 86.0, "DD-r²SCAN": 85.0, "HISS": 87.0, "r²SCAN": 80.0}}], "electron_capture": {"reaction": "Ca_Hf–Sc_Hf(-1) + e⁻ → Ca_Hf–Sc_Hf(-2)", "centre": "repulsive", "energy_released_eV": {"HSE06": 3.83, "DD-r²SCAN": 4.45, "HISS": 4.16, "r²SCAN": 3.66}, "barrier_rests_on_an_extended_curve_in": "HSE06, DD-r²SCAN, HISS and r²SCAN", "barrier_on_the_curves_eV": {"HSE06": 0.07, "DD-r²SCAN": 0.02, "HISS": 0.09, "r²SCAN": 0.04}, "Marcus's_barrier_eV": {"HSE06": 0.0, "DD-r²SCAN": 0.05, "HISS": 0.0}, "no_cross_section": "No usable electron–phonon coupling was obtained."}, "hole_capture": {"reaction": "Ca_Hf–Sc_Hf(-2) + h⁺ → Ca_Hf–Sc_Hf(-1)", "centre": "attractive", "energy_released_eV": {"HSE06": 1.89, "DD-r²SCAN": 2.13, "HISS": 2.41, "r²SCAN": 0.93}, "barrier_rests_on_an_extended_curve_in": "HSE06 and r²SCAN", "barrier_on_the_curves_eV": {"r²SCAN": "0.5 to 0.9, by where the extension begins"}, "Marcus's_barrier_eV": {"HSE06": 0.21, "DD-r²SCAN": 0.15, "HISS": 0.15}, "no_cross_section": "No usable electron–phonon coupling was obtained."}, "agreement_between_methods": {"the_level_lies": {"in the gap's lower half": "HSE06, DD-r²SCAN, HISS and r²SCAN"}, "the_lower_barrier_on_the_curves_is": {"the electron's": "HSE06, DD-r²SCAN and HISS"}, "the_electron's_capture_is": {"not inverted": "HSE06, DD-r²SCAN, HISS and r²SCAN"}, "the_hole's_capture_is": {"not inverted": "HSE06, DD-r²SCAN, HISS and r²SCAN"}, "range_of_λ_among_the_hybrids_as_percent_of_its_mean": 9}, "atoms_in_HSE06": {"orbital_that_takes_the_carrier": "By Löwdin's projections at x = 0.5 and one k-point, which can make like atoms differ, it has 46% on O1 (mostly p), 30% on O2 (mostly p) and 7% on O7 (mostly p), and 3% on the half of the atoms that is furthest from the defect.", "bonds_and_near_distances_that_change_most_Å_from_-1_to_-2": ["Hf1–O1 3.610 → 2.087", "O2–O1 1.448 → 2.827", "Hf2–O1 2.327 → 3.615", "O1–O7 2.99 → 2.15", "O7–Sc1 2.210 → 2.480", "Hf3–O2 2.163 → 2.037", "O1–Ca1 2.481 → 2.364"], "columns": "atom | place at x = 0, in Å from the defect's middle | move to x = 1, in Å | moments at x = 0 and 1, in μB | Bader charges likewise", "nearest_atoms": ["Ca1 | 1.67 1.15 -0.30 | -0.02 0.01 -0.06 | 0.00 0.03 | 1.60 1.60", "Sc1 | -1.30 -1.53 0.11 | 0.07 0.02 0.08 | 0.00 0.00 | 2.15 2.17", "O1 | -0.34 0.24 0.82 | -0.12 -0.09 -1.52 | 0.00 0.59 | -0.70 -0.99", "O2 | -0.40 -0.70 1.93 | -0.04 -0.02 0.07 | 0.00 0.01 | -0.78 -1.36", "O3 | 0.58 -2.39 0.32 | -0.01 -0.05 0.04 | 0.00 0.00 | -1.38 -1.36", "O4 | -1.90 -2.88 -1.36 | 0.01 0.03 0.00 | 0.00 0.00 | -1.41 -1.41", "O5 | -2.31 -2.94 1.28 | -0.02 -0.03 0.01 | 0.00 0.00 | -1.40 -1.41", "O6 | 0.50 2.88 0.37 | -0.02 -0.03 0.02 | 0.00 0.00 | -1.34 -1.35", "O7 | -2.12 -0.29 -1.52 | -0.24 0.05 -0.10 | 0.00 0.32 | -1.43 -1.21", "O8 | -2.85 -0.26 1.10 | 0.04 0.01 -0.01 | 0.00 0.00 | -1.41 -1.42", "O9 | 2.46 -0.37 1.15 | -0.04 0.03 -0.01 | 0.00 0.00 | -1.40 -1.41", "O10 | 0.87 1.84 -2.32 | 0.05 0.05 -0.08 | 0.00 0.01 | -1.36 -1.35", "Hf1 | -0.83 0.89 -2.69 | 0.07 -0.05 0.05 | 0.00 0.00 | 2.71 2.74", "Hf2 | -1.66 0.86 2.63 | 0.03 -0.09 0.03 | 0.00 0.00 | 2.77 2.76", "Hf3 | 1.41 -1.85 2.23 | -0.13 0.07 0.01 | 0.00 0.00 | 2.76 2.76"]}, "curves_in_HSE06": {"columns": "x | Q in u½Å | the cell's energy in eV above its own minimum, of Ca_Hf–Sc_Hf(-1) | of Ca_Hf–Sc_Hf(-2). Brackets mark a point that the curve leaves out, as one charge's electrons are changing their state there or before it, and a dash one that wasn't obtained.", "points": ["-0.28 | -2.01 | 2.609 | –", "-0.22 | -1.53 | 1.422 | –", "-0.15 | -1.06 | 0.625 | (4.754)", "-0.09 | -0.62 | 0.199 | (4.314)", "0.00 | 0.00 | 0.000 | (3.964)", "0.10 | 0.71 | 0.200 | 3.164", "0.20 | 1.42 | 0.680 | 2.224", "0.30 | 2.13 | 1.284 | 1.587", "0.40 | 2.84 | 1.877 | 1.209", "0.50 | 3.56 | 2.340 | 0.987", "0.60 | 4.27 | 2.590 | 0.823", "0.70 | 4.98 | 2.636 | 0.627", "0.80 | 5.69 | 2.541 | 0.368", "0.90 | 6.40 | 2.394 | 0.117", "1.00 | 7.11 | (2.315) | 0.000", "1.12 | 7.94 | (2.553) | 0.257", "1.17 | 8.33 | (2.912) | 0.635", "1.24 | 8.82 | (3.709) | 1.450", "1.30 | 9.26 | – | 2.660"]}, "repeats": {"HSE06_in_96_sites_at_one_k_point": {"note": "A relaxation energy is a rough one, from an extended curve.", "level_above_valence_band_eV": 1.91, "distance_u½Å": 7.18, "relaxation_energies_eV": [2.58, 4.67], "barriers_eV": {"electron": 0.07}}}, "host_crystal": {"primitive_cell_Å": ["5.1136 0.0000 -0.0068", "0.0000 5.1816 0.0000", "-0.8647 0.0000 5.2237"], "supercell_matrix": [[-1, 2, -1], [1, 2, 1], [2, -1, -1]], "nearest_image_Å": 12.4, "means_over_directions_in_r²SCAN": {"optical_permittivity": 4.55, "static_permittivity": 17.6, "mean_longitudinal_optical_phonon_meV": 83}, "masses_of_one_band_and_valley_in_HSE06": {"electron": {"density_of_states": 1.6, "harmonic_mean": 1.3}, "hole": {"density_of_states": 3.1, "harmonic_mean": 2.7}}}, "notes_on_the_results": {"notes_with_values_in_HSE06_unless_they_name_another_method": ["At the other charge's structure Ca_Hf–Sc_Hf(-1) has a lower electronic state than the one whose values are given: by 0.91 eV in DD-r²SCAN (net spin 2 μB), 0.99 eV in HISS (net spin 2 μB) and 0.48 eV in r²SCAN (net spin 2 μB).", "Ca_Hf–Sc_Hf(-2) is never the lowest charge (a negative U), by at least 0.24 eV: -1 and -3 are equal at 1.65 eV from the valence band's edge.", "In HSE06, DD-r²SCAN, HISS and r²SCAN a curve has a hump between the minima, so the straight line is a poor path, and its barriers, phonon energies and cross-sections may be far off.", "In DD-r²SCAN and HISS the carrier changes its orbital on the defect between the minima. The curves keep to one orbital, so barriers beyond that change are less sure.", "In r²SCAN the relaxation energy of Ca_Hf–Sc_Hf(-1) is from a calculated point that the curves leave out, where the carrier has partly spread. The extended curve passes above it, at 1.71 eV, since the spreading lowers that point and the extension can overshoot."]}, "run_times": ["HSE06 relaxation and search for lower electronic states in our DFT code, 3 runs (144 atoms): 34 to 60 s each on one H100.", "HSE06 in our DFT code: both charges' relaxations, the points of both curves, and the searches for lower electronic states, 2 runs (96 to 144 atoms): 265 to 361 s each on one H100.", "HSE06 relaxation of the perfect supercell, and band edges in the primitive cell, in our DFT code, 2 runs (96 to 144 atoms): 12 to 19 s each on one H200.", "HSE06 electron–phonon couplings with the band edges in our DFT code (144 atoms): 76 s on one H100.", "DD-r²SCAN in our DFT code: both charges' relaxations, the points of both curves, and the searches for lower electronic states (144 atoms): 499 s on one H100.", "DD-r²SCAN relaxation of the perfect supercell, and band edges in the primitive cell, in our DFT code (144 atoms): 17 s on one H200.", "HISS in our DFT code: both charges' relaxations, the points of both curves, and the searches for lower electronic states (144 atoms): 555 s on one H100.", "HISS relaxation of the perfect supercell, and band edges in the primitive cell, in our DFT code (144 atoms): 49 s on one H200.", "r²SCAN in our DFT code: both charges' relaxations, the points of both curves, and the searches for lower electronic states (144 atoms): 1,467 s on 32 vCPUs (Intel Xeon 6975P-C).", "r²SCAN relaxation of the perfect supercell, and band edges in the primitive cell, in our DFT code (144 atoms): 20 s on 32 vCPUs (AMD EPYC)."]}